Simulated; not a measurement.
{"formula": "Ca2Rh5AgSi2", "space_group": "P4/mbm", "property": "electric field gradients and quadrupole couplings", "method": {"name": "r²SCAN", "program": "dft", "known_error": "In our tests on 74 crystals, 83 quadrupole couplings of various elements lay typically 10% from the measured ones, and within 25% four times in five, though small ones can be far off."}, "notes": ["The gradients are for atoms at rest. Vzz is the tensor's principal value of largest size. A coupling is the size of eQVzz/h, for the isotope's tabulated quadrupole moment Q (Stone, IAEA, INDC(NDS)-0833, 2021). A site's number counts its element's sites in the structure's order."], "caution": "Some of these results are doubtful; see the notes after them.", "structure": {"cell": {"a": 9.956, "c": 3.303}, "sites": [["Ca", "4g", 0.174, 0.674, 0], ["Rh", "2c", 0, 0.5, 0.5], ["Rh", "8j", 0.069, 0.2174, 0.5], ["Ag", "2a", 0, 0, 0], ["Si", "4g", 0.3739, 0.8739, 0]], "relaxed_in": "r²SCAN", "starting_structure": "a calculated one from the Alexandria database"}, "values": {"sites": {"Ca": {"Vzz_1e21_V_per_m2": 2.67, "asymmetry": 0.85, "Vzz_axis": "along c", "isotope": "43Ca", "quadrupole_coupling_size_MHz": 2.64, "highest_NQR_line_MHz": 0.522}, "Rh1": {"Vzz_1e21_V_per_m2": -5.59, "asymmetry": 0.69}, "Rh2": {"Vzz_1e21_V_per_m2": -1.52, "asymmetry": 0.73}, "Ag": {"Vzz_1e21_V_per_m2": -1.1, "asymmetry": 0.0}, "Si": {"Vzz_1e21_V_per_m2": 1.78, "asymmetry": 0.61}}}, "ground_state": {"method": "r²SCAN", "program": "dft", "energy_above_hull_meV_per_atom": 68, "magnetic_order": "none"}, "notes_on_the_results": {"notes": ["At Rh1, Rh2, Ag and Si, a coarser mesh of k-points may change the gradient by up to a quarter, or by 0.04 × 10²¹ V/m² where it is small.", "Where the asymmetry is near 1, Vzz's sign and axis say little."]}, "run_times": {"this_property": ["r²SCAN single point with electric field gradients, 2 runs (20 atoms): 12 s (288 k-points) and 34 s (600 k-points) on 16 vCPUs (Intel Xeon)."]}}